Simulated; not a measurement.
{"formula": "Ba3NbAs4", "space_group": "Pnma", "property": "band gap", "method": {"name": "HSE06, without phonons or spin–orbit coupling", "program": "dft", "known_error": "In our tests HSE06 closed several narrow gaps, of up to 0.3 eV, and an optical one of 0.75 eV. A zero can also be false where the real crystal has a lower symmetry."}, "structure": {"cell": {"a": 9.104, "b": 10.97, "c": 9.984}, "sites": [["Ba", "4c", 0.1462, 0.25, 0.0837], ["Ba", "8d", 0.0479, 0.5461, 0.3081], ["Nb", "4c", 0.2479, 0.25, 0.5249], ["As", "4c", 0.0072, 0.25, 0.4135], ["As", "4c", 0.2001, 0.25, 0.7629], ["As", "8d", 0.1396, 0.5448, 0.9819]], "relaxed_in": "r²SCAN+rVV10", "starting_structure": "a calculated one from the Alexandria database"}, "values": {"band_gap_eV": 0.0}, "ground_state": {"method": "r²SCAN+rVV10", "program": "dft", "energy_above_hull_meV_per_atom": 25, "band_gap_eV": 0.0, "magnetic_order": "none"}, "run_times": {"this_property": ["HSE06 single point with band energies (32 atoms, 8 k-points, bands at 5 k-points): 68 s on 32 vCPUs (Intel Xeon)."]}}